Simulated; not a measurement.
{"film": "amorphous In–Zn oxide (In:Zn = 5:1)", "defect": "one added H", "method": "Plane-wave PAW DFT in VASP 6.6.1, with the potentials In_d, Ga_d_GW, Zn, O and H, at 450 eV, in a periodic amorphous cell of about 72 metal atoms, made self-consistent at the one k-point (¼, ¼, ¼). Each run begins with a rough one in PBEsol, which in a charged cell gives a BRMIX warning, as it starts from neutral atoms. Every run is a single point at a structure that r²SCAN relaxed in our DFT code, in a cell that a learned potential had quenched. A defect's structure is a minimum from a search about one site. It needn't be the lowest there, nor its charge the stable one. The cell has one defect for about 100 O, and a uniform background cancels any charge. Its O are matched to the perfect film's by the least movement, which also names any vacant site, and a distance from the defect is from the nearest of that site and its H. r²SCAN and LAK are meta-GGAs, and HSE06 is a screened hybrid. A quadrupole coupling, as NMR sees it, is C_Q = eQV_zz/h, where V_zz is the largest principal value in size of the electric field gradient at the nucleus, with the atoms at rest and no spin. η is that tensor's asymmetry, from 0 to 1, and near 1 the sign of C_Q means little. Q is 2.85783 for ²H, −25.58 for ¹⁷O, 772 for ¹¹⁵In, 107 for ⁷¹Ga and 122 for ⁶⁷Zn, in mb (Pyykkö, Mol. Phys. 116, 1328, 2018), the last good to 8%. The cores are frozen, so their polarisation is left out. The atoms described are any H, any hydroxyl's O, the nearest metal to any H on metal and, where electrons are trapped, the nearby metal or pair of metals whose spheres gain most s electrons in r²SCAN. Beside an H, those must also match the metals that hold the electrons in our DFT code. If that leaves no O or no metal, the most changed one is added, which is that within 4 Å whose 1s level the defect moves most, up or down. In, Ga and Zn count as bonded to O within 2.65, 2.35 and 2.5 Å, and to H within 2.45, 2.2 and 2.25, and H to O within 1.3.", "film's_making": "The film is modelled by 7 cubic, periodic and stoichiometric cells of 174 atoms, with no surface and no hydrogen of their own. A learned potential cooled each from a melt, at 30 K/ps from 1,900 to 700 K, at no pressure. Most compositions were cooled more slowly, but those like this one then tend to crystallise. 1 more of this film's cells was dropped for beginning to crystallise. r²SCAN relaxed the cells to zero pressure, though a cube keeps a shear stress of about 1 GPa, and aged them: it put a vacancy (neutral, and +2) or a proton at each O, or a hydride beside each metal atom, relaxed, undid that and relaxed again, and kept any form that was over 0.04 eV lower with no O–O or metal–metal bond. A wider search can still find lower ones. A sputtered or ALD film isn't made so, and its structure may differ.", "known_errors": "Against PySCF's r²SCAN with all electrons in 11 small molecules, the gradients at In, Ga and Zn were on average 10 to 12% too small with the usual potentials, and 2 to 4% with semicore ones, which free the next s and p shells. With either they were about 4% too small at O, and 3% too large at H. In four cells of amorphous InGaZnO₄, semicore potentials raised In's by 10%, Ga's by 9% and Zn's by 4%. No value here is corrected for that. In five defects' cells with the usual potentials, a cutoff of 600 eV or four k-points moved an element's in r²SCAN by under 1% on average. No larger cell was tried, and no second code has repeated a film.", "lab_check": "Against seven measured couplings of Zn, Ga and O in crystalline oxides and hydroxides, r²SCAN's median miss was 20%, which misses our bar of 15%, LAK's 20% and HSE06's 18%. r²SCAN's were 20 to 26% too small at three Ga, 43% at the one Zn, and up to 17% too large at three O. With semicore potentials, which we tried afterwards, its median miss was 18%. We found none at In or H, or in a film.", "series": "Quadrupole couplings: added H atoms in amorphous In–Zn oxide (In:Zn = 5:1)", "cell": {"name": "cell 1, site 108", "atoms_with_no_defect": "In60 Zn12 O102", "side_Å": 13.3, "film's_density_g/cm³": 6.63}, "charge": "+1", "hydrogen_is": "a hydroxyl", "atoms_within_4_Å_of_the_defect_or_described_below,_by_their_numbers_in_this_cell,_xyz_in_Å": "H 174: 0.00 0.00 0.00; O 120: -0.32 0.94 0.08; O 95: -0.03 -1.86 -0.27; In 47: -0.19 1.29 -2.21; O 141: -1.03 -0.54 -2.38; In 32: -0.92 0.72 2.40; O 102: 0.66 -0.90 2.50; In 36: 1.16 2.64 0.24; O 76: 2.49 1.14 1.07; In 56: -0.53 -2.47 1.60; O 108: -2.21 -0.96 1.94; In 22: -1.71 -2.30 -1.48; In 31: 1.68 -2.80 -1.04; In 19: 2.75 -0.88 2.04; In 8: -3.56 0.25 0.72; O 168: 0.43 3.22 -1.71; O 166: 2.94 -2.27 0.46; O 90: 0.35 2.23 3.06; O 86: 1.70 1.27 -3.19; O 152: -2.70 1.89 2.05; O 112: -0.62 3.86 0.74; O 150: -3.67 -1.46 -0.56", "nuclei": [{"nucleus": "²H of atom 174", "is": "a hydroxyl's H", "neighbours_(and_how_many_O_each_metal_has)": "nearest O at 0.990 and 1.88 Å; its O has In at 2.26 Å (6 O), In at 2.32 Å (5 O), In at 2.41 Å (6 O)", "C_Q_MHz": {"r²SCAN": 0.225, "LAK": 0.223, "HSE06": 0.226}, "η": {"r²SCAN": 0.09, "LAK": 0.1, "HSE06": 0.09}}, {"nucleus": "¹⁷O of atom 120", "is": "a hydroxyl's O", "neighbours_(and_how_many_O_each_metal_has)": "In at 2.26 Å (6 O), In at 2.32 Å (5 O), In at 2.41 Å (6 O); H at 0.990 Å", "from_the_defect_Å": 0.99, "in_the_perfect_film": "In at 2.12 Å (6 O), In at 2.15 Å (5 O), In at 2.18 Å (6 O)", "moved_from_there_Å": 0.26, "in_the_perfect_film_in_r²SCAN": {"C_Q_MHz": 5.87, "η": 0.66}, "C_Q_MHz": {"r²SCAN": -4.67, "LAK": -4.91, "HSE06": -4.69}, "η": {"r²SCAN": 0.93, "LAK": 0.82, "HSE06": 0.97}}, {"nucleus": "¹¹⁵In of atom 47", "is": "the most changed metal within 4 Å", "neighbours": "O at 2.03, 2.09, 2.10, 2.13 and 2.32 Å; nearest metal In at 3.10 Å", "from_the_defect_Å": 2.57, "in_the_perfect_film": "O at 2.04, 2.15, 2.15, 2.15 and 2.18 Å; nearest metal In at 3.00 Å", "moved_from_there_Å": 0.22, "in_the_perfect_film_in_r²SCAN": {"C_Q_MHz": -232, "η": 0.83}, "C_Q_MHz": {"r²SCAN": -302, "LAK": -301, "HSE06": -320}, "η": {"r²SCAN": 0.38, "LAK": 0.39, "HSE06": 0.36}}], "other_atoms_within_4_Å": {"columns": "the atom (and its neighbours), its distance from the defect in Å, C_Q in MHz in the perfect film in r²SCAN, the same here in r²SCAN, LAK and HSE06, and η here in r²SCAN", "rows": ["O 95 (In3) 1.88 5.14 -2.89 -2.77 -3.02 0.76", "O 141 (In3) 2.65 4.89 5.11 4.67 5.43 0.37", "In 32 (6 O) 2.67 -158 -221 -219 -232 0.92", "O 102 (In3Zn) 2.73 -2.57 -2.70 -2.55 -2.86 0.55", "In 36 (6 O) 2.89 -217 182 181 191 0.94", "O 76 (In4) 2.95 2.94 2.97 2.73 3.15 0.32", "In 56 (5 O) 2.99 290 300 296 317 0.75", "O 108 (In4) 3.09 2.93 2.30 2.16 2.48 0.81", "In 22 (6 O) 3.23 208 182 180 191 0.92", "In 31 (4 O) 3.43 -155 -166 -163 -177 0.54", "In 19 (6 O) 3.54 225 227 225 240 0.27", "In 8 (5 O) 3.64 -186 -192 -188 -203 0.84", "O 168 (In3Zn) 3.67 1.90 -2.15 -2.04 -2.22 0.89", "O 166 (In3) 3.74 4.68 4.57 4.18 4.83 0.78", "O 90 (In3Zn) 3.80 -1.83 -2.07 -1.90 -2.28 0.37", "O 86 (In3Zn) 3.83 2.06 2.24 2.06 2.48 0.84", "O 152 (In3Zn) 3.88 -3.20 -3.42 -3.21 -3.63 0.41", "O 112 (In2Zn2) 3.98 3.27 2.42 2.29 2.52 0.70", "O 150 (In4) 3.99 2.39 2.45 2.34 2.58 0.81"]}, "run_times": ["r²SCAN ground state, with core levels and field gradients, in VASP, 2 runs (174 to 175 atoms): 587 to 740 s each on 16 vCPUs (AMD EPYC).", "LAK ground state, with core levels and field gradients, in VASP (175 atoms): 609 s on 16 vCPUs (Intel Xeon).", "HSE06 ground state, with core levels and field gradients, in VASP (175 atoms): 2,595 s on 16 vCPUs (Intel Xeon)."]}